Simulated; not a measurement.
{"conductor": "NiAl (CsCl type)", "boundary": "Σ3 (111)[1-10] symmetric tilt boundary", "disorientation_deg": 60.0, "guest": "Ni in place of Al", "series": ["The resistance that guests add to the Σ3 (111)[1-10] symmetric tilt boundary of NiAl (CsCl type)", "The resistance that Ni adds to conductors' grain boundaries"], "method": "Landauer transmission at zero bias between two semi-infinite perfect crystals, from plane-wave PAW DFT in our DFT code, in r²SCAN, PBEsol and LAK (the meta-GGA of Lebeda, Aschebrock and Kümmel), all on one structure. The junction's potential comes from a slab of 61 atoms, with about 15 Å or more of each crystal, k-points that span 38 Å or more, a Gaussian smearing of 0.1 eV and no search for lower electronic states. Each crystal's potential comes from a bulk run of its own. The plane waves fade out smoothly around 480 eV in r²SCAN, 360 eV in PBEsol and 570 eV in LAK. The conductance per area, G, is averaged over the electrons' energies at 300 K, with the atoms at rest, and is summed over 1,395 inequivalent k-points in r²SCAN, which the program refined. With G₁ and G₂ the perfect crystals' ballistic conductances, the specific resistance is 1/G − (1/G₁ + 1/G₂)/2, a formula that takes the arriving electrons' directions to be randomised. 1 fΩ m² is 10⁻¹⁵ Ω m². Those sizes and methods are of the cell with 7.04 guests per nm². The clean boundary has the same cutoffs, in its own repeat.", "structure_found_by": "The clean boundary is flat, ordered and at 0 K. 665 trials on interatomic potentials, ranked by the learned potential PET-MAD, proposed its forms, at the crystal's own composition. r²SCAN relaxed the best in a periodic bicrystal, whose boundaries are about 14 Å apart, and this is the lowest that ended soundly, or the simplest that ties with it. It was then set between two perfect crystals at r²SCAN's lattice, which were held at the offset of that bicrystal's grains, and r²SCAN relaxed the 21 Å between them again, in a slab with about 7 Å or more of each. At 1.76 guests per nm², a learned potential proposed the guest's sites, r²SCAN relaxed 4 of them, and the lowest sound one was taken. Each denser cell starts from that site in a smaller repeat, with no new search, so it needn't be the lowest form at its coverage, and whether it would form wasn't calculated. Every cell was relaxed as a bicrystal with guests at one of its two boundaries, whose grains could part and slide, and then between perfect crystals as the clean one was. The guests are an ordered array, and not a random one. The dilute guest had no moment over 0.1 μB, so no cell has spin.", "tests": "On 15 ordered grain boundaries in 11 conductors, 25 Å of each crystal in the slab changed the resistance by at most 0.5%. Relaxing a region about 10 Å thicker around each of those boundaries changed its resistance by at most 2%. As a second code, SIESTA with TBtrans repeated 200 of our smaller ordered boundaries in PBEsol, on the same structures and by the same formula. Of those, 95 had a guest, and 183 were drawn at random. It gave no result on 2 more. Our DFT code's whole resistance differed from SIESTA's by a median 1.3%, and by at most 20%. In seven null tests, in which the guest was the host's own atom in a shaken supercell, the resistance came within 1.5% of the clean boundary's, and our margin for a real change is twice that. Without the refined run, what the guests add in the main method moved by a median 0.2% of the clean boundary's resistance, and by at most 3%, in 51 cells of 19 cases. A null test at copper's coherent twin was then 3.6% off, so without that run the margin is 7% at a boundary that reflects under a tenth.", "lab_check": "We found no usable measurement of what a known amount of an impurity adds to a boundary's resistance. On elemental metals' clean boundaries this method missed its lab check, as in earlier studies, since real polycrystals resisted up to several times as much.", "the_dilute_site": {"about": "In r²SCAN, PBEsol and RPBE, on r²SCAN's structures, scaled to each method's lattice, at a fixed length and at 0 K. A negative energy favours the boundary over the guest's lowest such site in the bulk. In 20 tests, twice the area moved such an energy by about 0.04 eV on average (3 to 6% of the mean size), and by 0.2 eV at most. The lab check above isn't of these energies.", "sort": "in place of Al", "distance_from_the_boundary's_plane_A": 3.58, "segregation_energy_eV": {"r²SCAN": -0.08, "PBEsol": -0.06, "RPBE": -0.04}}, "by_coverage": [{"guests_per_nm2": 1.76, "guests'_spacing_along_their_rows_and_between_those_A": [8.1, 7.0], "doubts": ["Some of these results are doubtful; see the notes after them."], "results": {"r²SCAN": {"specific_resistance_fOhm_m2": 0.933, "conductance_per_fOhm_m2": 0.5379, "perfect_crystal's_ballistic_conductance_per_fOhm_m2": 1.08, "percent_of_channels_reflected": 50.2, "program's_estimate_of_the_k_sum's_error_in_the_conductance_percent": 0.6}, "PBEsol": {"specific_resistance_fOhm_m2": 0.907, "conductance_per_fOhm_m2": 0.5461, "perfect_crystal's_ballistic_conductance_per_fOhm_m2": 1.08, "percent_of_channels_reflected": 49.5, "program's_estimate_of_the_k_sum's_error_in_the_conductance_percent": 0.6}, "LAK": {"specific_resistance_fOhm_m2": 0.967, "conductance_per_fOhm_m2": 0.5273, "perfect_crystal's_ballistic_conductance_per_fOhm_m2": 1.08, "percent_of_channels_reflected": 51.0, "program's_estimate_of_the_k_sum's_error_in_the_conductance_percent": 0.6}}, "clean_boundary's_specific_resistance_fOhm_m2": {"r²SCAN": 0.7, "PBEsol": 0.679, "LAK": 0.718}, "added_resistance_fOhm_m2": {"r²SCAN": 0.234, "PBEsol": 0.228, "LAK": 0.25}, "added_as_percent_of_the_clean": {"r²SCAN": 33, "PBEsol": 34, "LAK": 35}, "agreement": "All 3 methods with a value have it raise the resistance, by 33% to 35%.", "in_r²SCAN": {"guest's_neighbours_within_1.25_times_its_shortest_bonds_A": {"Ni": [2.34, 2.45, 2.45, 2.45, 2.46, 2.55, 2.55, 2.55], "Al": [2.73, 2.74, 2.74, 2.93, 2.93, 2.93]}, "widening_over_the_clean_boundary_A": -0.02, "grains'_slide_from_the_start_A": 0.0, "largest_change_in_a_distance_under_3.5_A_from_the_start_A": 0.01, "guest's_Bader_charge_e": -0.23}, "notes_on_the_results": {"doubts": ["In r²SCAN and PBEsol and LAK this cell or the clean one lacks the second, refined self-consistent run, so their difference is less sure."]}}, {"guests_per_nm2": 3.52, "guests'_spacing_along_their_rows_and_between_those_A": [4.0, 7.0], "doubts": ["Some of these results are doubtful; see the notes after them."], "results": {"r²SCAN": {"specific_resistance_fOhm_m2": 1.07, "conductance_per_fOhm_m2": 0.5015, "perfect_crystal's_ballistic_conductance_per_fOhm_m2": 1.08, "percent_of_channels_reflected": 53.5, "program's_estimate_of_the_k_sum's_error_in_the_conductance_percent": 0.7}, "PBEsol": {"specific_resistance_fOhm_m2": 1.03, "conductance_per_fOhm_m2": 0.5112, "perfect_crystal's_ballistic_conductance_per_fOhm_m2": 1.08, "percent_of_channels_reflected": 52.8, "program's_estimate_of_the_k_sum's_error_in_the_conductance_percent": 0.7}, "LAK": {"specific_resistance_fOhm_m2": 1.12, "conductance_per_fOhm_m2": 0.4887, "perfect_crystal's_ballistic_conductance_per_fOhm_m2": 1.08, "percent_of_channels_reflected": 54.7, "program's_estimate_of_the_k_sum's_error_in_the_conductance_percent": 0.7}}, "clean_boundary's_specific_resistance_fOhm_m2": {"r²SCAN": 0.7, "PBEsol": 0.679, "LAK": 0.718}, "added_resistance_fOhm_m2": {"r²SCAN": 0.367, "PBEsol": 0.354, "LAK": 0.401}, "added_as_percent_of_the_clean": {"r²SCAN": 53, "PBEsol": 52, "LAK": 56}, "agreement": "All 3 methods with a value have it raise the resistance, by 52% to 56%.", "in_r²SCAN": {"guest's_neighbours_within_1.25_times_its_shortest_bonds_A": {"Ni": [2.34, 2.44, 2.45, 2.46, 2.46, 2.54, 2.54, 2.54], "Al": [2.75, 2.75, 2.75, 2.9, 2.9, 2.9]}, "widening_over_the_clean_boundary_A": -0.03, "grains'_slide_from_the_start_A": 0.02, "largest_change_in_a_distance_under_3.5_A_from_the_start_A": 0.05, "guest's_Bader_charge_e": -0.23}, "notes_on_the_results": {"doubts": ["In r²SCAN and PBEsol and LAK this cell or the clean one lacks the second, refined self-consistent run, so their difference is less sure."]}}, {"guests_per_nm2": 7.04, "guests'_spacing_along_their_rows_and_between_those_A": [4.0, 3.5], "doubts": ["Some of these results are doubtful; see the notes after them."], "results": {"r²SCAN": {"specific_resistance_fOhm_m2": 1.26, "conductance_per_fOhm_m2": 0.4575, "perfect_crystal's_ballistic_conductance_per_fOhm_m2": 1.08, "percent_of_channels_reflected": 57.6, "program's_estimate_of_the_k_sum's_error_in_the_conductance_percent": 0.7}, "PBEsol": {"specific_resistance_fOhm_m2": 1.22, "conductance_per_fOhm_m2": 0.4661, "perfect_crystal's_ballistic_conductance_per_fOhm_m2": 1.08, "percent_of_channels_reflected": 57.0, "program's_estimate_of_the_k_sum's_error_in_the_conductance_percent": 0.7}, "LAK": {"specific_resistance_fOhm_m2": 1.31, "conductance_per_fOhm_m2": 0.4469, "perfect_crystal's_ballistic_conductance_per_fOhm_m2": 1.08, "percent_of_channels_reflected": 58.5, "program's_estimate_of_the_k_sum's_error_in_the_conductance_percent": 0.7}}, "clean_boundary's_specific_resistance_fOhm_m2": {"r²SCAN": 0.7, "PBEsol": 0.679, "LAK": 0.718}, "added_resistance_fOhm_m2": {"r²SCAN": 0.56, "PBEsol": 0.543, "LAK": 0.592}, "added_as_percent_of_the_clean": {"r²SCAN": 80, "PBEsol": 80, "LAK": 82}, "agreement": "All 3 methods with a value have it raise the resistance, by 80% to 82%.", "in_r²SCAN": {"guest's_neighbours_within_1.25_times_its_shortest_bonds_A": {"Ni": [2.33, 2.42, 2.47, 2.47, 2.47, 2.54, 2.54, 2.54], "Al": [2.76, 2.76, 2.76, 2.85, 2.85, 2.85]}, "widening_over_the_clean_boundary_A": -0.04, "grains'_slide_from_the_start_A": 0.01, "largest_change_in_a_distance_under_3.5_A_from_the_start_A": 0.08, "guest's_Bader_charge_e": -0.23}, "notes_on_the_results": {"doubts": ["In r²SCAN and PBEsol and LAK this cell or the clean one lacks the second, refined self-consistent run, so their difference is less sure."]}}], "the_boundary": {"about": "In r²SCAN, for the clean boundary in the periodic bicrystal. A bond joins unlike atoms within 3.1 Å. An atom is disturbed if its neighbours lie, as a root mean square, over a tenth of the shortest bond from their places in either grain.", "lattice_constants_A": [2.864, 2.864, 2.864], "energy_J_m2": 0.834, "excess_volume_A3_per_A2": 0.34, "repeat's_area_A2": 14.2, "the_boundary's_plane_is": "a mirror", "disturbed_atoms_per_nm2": 35.2, "net_bonds_missing_per_nm2": 14.1, "shortest_distances_A": {"bicrystal": {"Al–Al": 2.83, "Al–Ni": 2.34, "Ni–Ni": 2.36}, "bulk": {"Al–Al": 2.86, "Al–Ni": 2.48, "Ni–Ni": 2.86}}}, "structure_at_7.04_guests_per_nm2": {"guest's_place_among_the_atoms_between_counted_from_0": 8, "repeat_in_the_plane_A": [[4.05, 0.0, 0.0], [2.025, 3.5074, 0.0]], "lower_crystal": {"fills_the_heights_below_A": 3.07, "vectors_A": [[-2.025, 3.5074, 0.0], [-4.05, 0.0, 0.0], [-2.025, 1.1691, 1.6534]], "atoms_A": [["Ni", 3.039, 1.756, 4.31], ["Al", 3.039, 1.756, 6.79]]}, "atoms_between_A": [["Al", 5.064, 2.926, 3.486], ["Ni", 3.039, 1.757, 4.298], ["Al", 1.014, 0.588, 5.139], ["Ni", 5.064, 2.926, 5.97], ["Al", 3.039, 1.757, 6.781], ["Ni", 1.014, 0.588, 7.584], ["Al", 5.065, 2.926, 8.543], ["Ni", 3.04, 1.757, 9.206], ["Ni", 1.015, 0.589, 10.008], ["Ni", 5.065, 2.927, 11.005], ["Al", 3.04, 1.758, 11.634], ["Ni", 1.015, 0.589, 12.339], ["Al", 5.066, 2.928, 13.515], ["Ni", 1.016, 0.59, 14.701], ["Al", 3.042, 1.759, 15.273], ["Ni", 5.067, 2.929, 16.121], ["Al", 1.017, 0.591, 17.051], ["Ni", 3.042, 1.76, 17.802], ["Al", 5.067, 2.929, 18.651], ["Ni", 1.018, 0.591, 19.499], ["Al", 3.043, 1.76, 20.301], ["Ni", 5.068, 2.929, 21.142], ["Al", 1.018, 0.591, 21.964], ["Ni", 3.043, 1.761, 22.785], ["Al", 5.068, 2.93, 23.619]], "upper_crystal": {"fills_the_heights_above_A": 24.028, "vectors_A": [[2.025, -3.5074, 0.0], [4.05, 0.0, 0.0], [2.025, -1.1691, 1.6534]], "atoms_A": [["Ni", 3.044, 1.761, 17.828], ["Al", 3.044, 1.761, 20.308]]}}, "run_times": ["r²SCAN relaxation between two leads, in our DFT code, 2 runs (41 atoms): 14 to 38 s each on 16 vCPUs (AMD EPYC, AMD EPYC 9R45).", "r²SCAN relaxation of a bicrystal and its third vector, in our DFT code, 2 runs (128 atoms): 12 to 71 s each on 32 vCPUs (AMD EPYC, Intel Xeon).", "r²SCAN relaxation between two leads, in our DFT code (164 atoms): 235 s on 32 vCPUs (Intel Xeon).", "r²SCAN transmission in our DFT code, 2 runs (122 to 244 atoms): 75 to 224 s each on one H100.", "PBEsol transmission in our DFT code, 2 runs (122 to 244 atoms): 56 to 136 s each on one H100.", "LAK transmission in our DFT code, 2 runs (122 to 244 atoms): 78 to 199 s each on one H100.", "r²SCAN transmission in our DFT code, 2 runs (61 atoms): 159 to 1,143 s each on 16 vCPUs (Intel Xeon 6975P-C).", "PBEsol transmission in our DFT code, 2 runs (61 atoms): 201 to 722 s each on 16 vCPUs (Intel Xeon).", "LAK transmission in our DFT code, 2 runs (61 atoms): 148 to 1,035 s each on 16 vCPUs (AMD EPYC, Intel Xeon 6975P-C).", "r²SCAN relaxation of a bicrystal and its third vector, in our DFT code, 4 runs (32 to 64 atoms): 16 to 192 s each on 16 vCPUs (AMD EPYC, Intel Xeon).", "r²SCAN relaxation between two leads, in our DFT code (82 atoms): 16 s on one H100."]}